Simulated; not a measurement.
{"formula": "RbUOsO6", "space_group": "Imma", "property": "refractive index and optical absorption", "method": {"name": "r²SCAN by independent particles, moved to HSE06's gap, without excitons, local fields, phonons or spin–orbit coupling", "program": "dft", "known_error": "We have no test on magnets, and in our tests on 54 other crystals with direct gaps over 1.2 eV, it missed the refractive index measured below the gap by 3% on average."}, "notes": ["Spin–orbit coupling, which is left out, may change the gap and this spectrum.", "The onsets share the error of HSE06's gap. In our one test on a magnet of a 4d or 5d metal HSE06's gap was about 2 eV wider than the measured one, and in 44 magnetic insulators of 3d metals it missed by 0.7 eV on average.", "Coordinates of k are in the reciprocal axes of the conventional cell.", "The remaining notes are on the crystal's structure and ground state.", "The ground state's two gaps alone don't show whether spin–orbit coupling has inverted the bands.", "With spin–orbit coupling a gap in r²SCAN is usually too narrow, unless the bands are inverted, so it needn't be nearer the real one than the gap without.", "The magnetic orders were compared without spin–orbit coupling, which is strong on Os, and can change which is lowest.", "r²SCAN can choose the wrong magnetic order, or give one to a crystal that really has none."], "caution": "Some of these results are doubtful; see the notes after them.", "structure": {"cell": {"a": 7.28, "b": 7.826, "c": 10.552}, "sites": [["Rb", "4e", 0, 0.25, 0.595], ["U", "4a", 0, 0, 0], ["Os", "4c", 0.25, 0.25, 0.25], ["O", "4e", 0, 0.25, 0.2934], ["O", "4e", 0, 0.25, 0.9225], ["O", "16j", 0.2063, 0.0736, 0.1229]], "relaxed_in": "r²SCAN", "starting_structure": "a calculated one from the Alexandria database"}, "values": {"refractive_index_at_long_wavelengths": 2.54, "electronic_permittivity": 6.58, "refractive_index_at_589_nm": 3.7, "refractive_index_at_589_nm_by_polarisation": {"along a": 5.74, "along b": 2.59, "along c": 2.78}, "birefringence_at_long_wavelengths": 0.761, "birefringence_at_589_nm": 3.147, "abbe_number": null, "onset_of_direct_absorption_at_1_per_μm_eV": 1.94, "onset_above_band_gap_eV": 0.28, "onset_of_direct_absorption_at_10_per_μm_eV": 2.1, "direct_absorption_at_589_nm_per_μm": 10, "efficiency_of_an_ideal_solar_cell_0.5_μm_thick_by_direct_absorption_percent": 22.4}, "ground_state": {"method": "r²SCAN", "program": "dft", "energy_above_hull_meV_per_atom": 8, "magnetic_order": "antiferromagnetic"}, "notes_on_the_results": {"notes": ["Every transition is moved up by 1.13 eV, which makes the least direct gap 1.72 eV, as in HSE06. The band gap in HSE06 is 1.66 eV, and without phonons nothing is absorbed between the two.", "The transition across r²SCAN's least direct gap, at the zone-boundary point k = (0.5, 0, 0.5), is forbidden or nearly so: its Kane energy 2|p|²/m is under 0.01 eV. The first transition at that point whose mean Kane energy is 1 eV or more lies 0.78 eV higher.", "Some polarisation reaches 1 per μm at 1.82 eV, and at 1.99 eV all of them do, a spread of 0.16 eV. By axis, it is first reached at 1.94 eV along a, 1.82 eV along b and 1.99 eV along c. In between, the strongest absorption falls back to 1.4 per μm, at 1.94 eV.", "Up to 9 eV, the mean ε₂, smoothed by 0.1 eV, has peaks of 8.9 at 2.6 eV, 5.2 at 4.5 eV and 3.6 at 7.6 eV.", "Light of 589 nm lies above the direct gap, so the index there is the real part of a complex one, which we haven't tested and which can change fast with the wavelength. The mean index rises by 0.0029 from 656 to 486 nm, for an Abbe number of 944.7, which doesn't count, since the crystal absorbs at or near those wavelengths.", "The mean indices, the absorption, its onsets and the efficiency are from n and k averaged over the three principal polarisations, whose permittivities are the eigenvalues of the complex tensor. The electronic permittivity is the mean of those eigenvalues in the static limit, and so needn't be the mean index squared. At 589 nm the three polarisations have indices of 2.59, 2.78 and 5.74, and coefficients 4πk/λ of 2.6, 2.7 and 25 per μm. Where the polarisations differ much, a real film or powder can be far from their mean, depending on its grains' size and orientation.", "Sunlight (AM1.5G) offers 23.6 mA/cm² above the band gap of 1.66 eV, of which a film 500 nm thick on a mirror, with no reflection at its front, absorbs 17.9 by direct transitions. With only the radiative loss of a perfect absorber with that gap, a film's efficiency would be 22.4%. That is as uncertain as the absorption near the edge.", "The shift exceeds the gap that it corrects, so the strength of the absorption near the edge is uncertain. Where that absorption is strong, the index is uncertain too, even at long wavelengths. In a magnet one shift for all transitions is crude, and those within an ion's own shell, which colour many such crystals, are missing. With uranium, spin–orbit coupling could lower the edge by anything from almost nothing to about 1.2 eV, and no value from this spectrum is corrected for that. If p, d or f levels of uranium and Os form a band edge, spin–orbit coupling mixes them, which can brighten a weak or forbidden transition, though not one that parity forbids, and can shrink the spread between polarisations. r²SCAN misplaces the f levels of uranium, so the transitions from or to them are unreliable.", "HSE06 can hold up moments and open a false gap in a compound of a 4d or 5d metal that is really a metal, as many ruthenates and molybdates are.", "The remaining notes are on the crystal's structure and ground state.", "Without a U, the gap in r²SCAN of a compound with moments on an open d shell can be several times too narrow."]}, "run_times": {"this_property": ["HSE06 single point with band energies (18 atoms, 3×3×3 k-mesh, bands at 5 k-points, spin-polarised): 4.5 min on 16 vCPUs (Intel Xeon).", "r²SCAN single point with independent-particle optics, 2 runs (18 atoms, 5×5×5 k-mesh, spin-polarised): 53 s (1 k-point for the optics, 59 empty bands) and 20 min (95 empty bands, k·p interpolation between the k-points) on 16 vCPUs (Intel Xeon).", "Together these used 6.7 vCPU-hours."]}}